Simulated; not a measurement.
{"formula": "TlTiO(PO4)", "space_group": "Pna2_1", "property": "relaxed structure and ground state", "method": {"name": "BLYP", "program": "dft", "in_general": "The crystal is relaxed with density functional theory in a plane-wave PAW code, using BLYP, a GGA functional, with spin. DFT starts from a learned potential's guess (PET-MAD or PET-OMat) where that lies near the starting structure, and from the starting structure too where the guess goes far. A few collinear magnetic orders are tried wherever a moment survives, and the relaxation keeps the starting symmetry unless such an order lowers it. All this is at 0 K, for perfectly ordered crystals, without zero-point energy, spin–orbit coupling, a Hubbard U or long-range dispersion forces.", "caveats": ["Spin–orbit coupling, which is left out, may narrow this gap. In our tests on 202 insulators with thallium, pooled over methods from PBE and r²SCAN to hybrids and G₀W₀, it took 0.15 eV off the gap in the median, and up to 1.0."]}, "values": {"volume_Å3_per_atom": 14.85, "density_g_per_cm3": 5.08, "formation_energy_eV_per_atom": -2.416, "band_gap_eV": 2.76, "least_direct_gap_eV": 2.81, "magnetic_order": "none"}, "structure": {"cell": {"a": 13.266, "b": 6.642, "c": 10.786}, "sites": [["Tl", "4a", 0.1012, 0.1982, 0], ["Tl", "4a", 0.1161, 0.7902, 0.2464], ["Ti", "4a", 0.1305, 0.4988, 0.5777], ["Ti", "4a", 0.2454, 0.7667, 0.8274], ["P", "4a", 0.0009, 0.3386, 0.319], ["P", "4a", 0.1808, 0.0046, 0.568], ["O", "4a", 0.0151, 0.5385, 0.6959], ["O", "4a", 0.0154, 0.485, 0.429], ["O", "4a", 0.0945, 0.7964, 0.8414], ["O", "4a", 0.0976, 0.2087, 0.2995], ["O", "4a", 0.1158, 0.1946, 0.595], ["O", "4a", 0.1161, 0.8158, 0.538], ["O", "4a", 0.2226, 0.4581, 0.4388], ["O", "4a", 0.2221, 0.5494, 0.6916], ["O", "4a", 0.2504, 0.4612, 0.1827], ["O", "4a", 0.2487, 0.5468, 0.9538]], "relaxed_in": "BLYP", "starting_structure": "a measured one from the Crystallography Open Database", "before_relaxation": {"space_group": "Pna2_1", "cell": {"a": 12.906, "b": 6.468, "c": 10.519}, "sites": [["Tl", "4a", 0.1027, 0.1958, 0], ["Tl", "4a", 0.1139, 0.79, 0.2428], ["Ti", "4a", 0.1283, 0.5003, 0.576], ["Ti", "4a", 0.2471, 0.7686, 0.825], ["P", "4a", 0.0012, 0.3343, 0.317], ["P", "4a", 0.1815, 0.0026, 0.5642], ["O", "4a", 0.0116, 0.539, 0.693], ["O", "4a", 0.0145, 0.482, 0.427], ["O", "4a", 0.0941, 0.805, 0.833], ["O", "4a", 0.0999, 0.204, 0.3], ["O", "4a", 0.1143, 0.19, 0.594], ["O", "4a", 0.115, 0.813, 0.534], ["O", "4a", 0.223, 0.465, 0.435], ["O", "4a", 0.2234, 0.545, 0.689], ["O", "4a", 0.2463, 0.459, 0.178], ["O", "4a", 0.2458, 0.545, 0.949]]}}, "measured": ["Measured at 293 K: a = 12.906 Å, b = 6.468 Å and c = 10.519 Å (European Journal of Solid State and Inorganic Chemistry 33, 607, 1996; COD 4030820). The relaxed volume is 8.2% larger. In the measured cell, the relaxed fractional coordinates put every atom within 0.08 Å of its measured place."], "notes_on_the_results": {"notes": ["Relaxed TlTiO(PO₄): space group Pna2_1, 64 atoms in the primitive cell, 14.85 Å³ per atom, 5.08 g/cm³", "Neighbours: Tl1 has 9 O at 2.72 to 3.29 Å [1 more O at 3.85 Å]. Tl2 has 8 O at 2.81 to 3.34 Å [1 more O at 3.49 Å]. Ti1 and Ti2 have 6 O at 1.76 to 2.22 Å [TiO₆ octahedron, uneven bonds, angles 81 to 101°]. P1 and P2 have 4 O at 1.55 to 1.57 Å. O1, O6 and O10 have 1 P at 1.55 to 1.57 Å, 1 Ti at 2.00 to 2.16 Å (P–O–Ti 133 to 135°) and 2 Tl at 2.85 to 3.33 Å. O2 and O4 have 1 P at 1.55 to 1.56 Å, 1 Ti at 2.14 to 2.22 Å (P–O–Ti 132 to 133°) and 2 Tl (1 at 2.72 to 2.85 and 1 at 3.13 to 3.23 Å). O3 and O9 have 1 P at 1.56 to 1.57 Å, 1 Ti at 2.02 to 2.03 Å (P–O–Ti 135 to 137°) and 1 Tl at 2.90 to 3.17 Å. O5 has 1 P at 1.56 Å and 1 Ti at 2.04 Å (P–O–Ti 137°). O7 has 2 Ti at 1.80 and 1.95 Å (139° apart) and 2 Tl at 2.91 and 3.34 Å. O8 has 2 Ti at 1.76 and 2.08 Å (137° apart) and 1 Tl at 2.81 Å. The shortest Tl–P distance is 3.46 Å, Ti–Ti 3.52 Å, Tl–Ti 3.76 Å and Tl–Tl 3.80 Å.", "Formation energy: −2.416 eV per atom, from hcp Tl (space group P6_3/mmc), hcp Ti (space group P6_3/mmc), black P (space group Cmce; measured enthalpies usually start from red P or else from white P, which lies higher) and O₂ molecules.", "Magnetism: no moments survive from a start with parallel spins.", "Band gap (BLYP): 2.76 eV, indirect, from the zone-boundary point k = (0, 0, 0.5) to Γ. At their nearest, the two edges' k-points lie 0.29 Å⁻¹ apart. The least direct gap is 2.81 eV, at Γ. Spin–orbit coupling, which is left out, may narrow this gap. In our tests on 202 insulators with thallium, pooled over methods from PBE and r²SCAN to hybrids and G₀W₀, it took 0.15 eV off the gap in the median, and up to 1.0. Here k is in the reciprocal axes of the conventional cell."]}, "run_times": {"this_calculation": ["The learned potential PET-MAD, first guess at the structure, which DFT may not use (64 atoms): 16 s on 4 vCPUs (AMD EPYC).", "BLYP single point (64 atoms, 12 k-points, spin-polarised): 27 s on 16 vCPUs (Intel Xeon).", "BLYP relaxation, 2 runs (64 atoms): 1.9 min (12 k-points, 9 steps) and 1.9 min (54 k-points, 2 steps) on 16 vCPUs (Intel Xeon).", "BLYP single point with band energies, 3 runs (64 atoms, 12 k-points): from 17 s (bands at 7 k-points) to 2.1 min (bands at 40 k-points) on 16 vCPUs, summing to 3.0 min.", "Together these used 1.9 vCPU-hours."]}}